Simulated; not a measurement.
{"formula": "NaYF4", "space_group": "P4/mmm", "property": "electric field gradients and quadrupole couplings", "method": {"name": "r²SCAN", "program": "dft", "known_error": "In our tests on 74 crystals, 83 quadrupole couplings of various elements lay typically 10% from the measured ones, and within 25% four times in five, though small ones can be far off."}, "notes": ["The gradients are for atoms at rest. Vzz is the tensor's principal value of largest size. A coupling is the size of eQVzz/h, for the isotope's tabulated quadrupole moment Q (Stone, IAEA, INDC(NDS)-0833, 2021).", "The remaining notes are on the crystal's structure and ground state.", "The gap of a halide in r²SCAN is typically 25 to 35% too narrow, by our tests."], "caution": "Some of these results are doubtful; see the notes after them.", "values": {"sites": {"Na": {"Vzz_1e21_V_per_m2": -0.21, "asymmetry": 0.0, "Vzz_axis": "along c", "isotope": "23Na", "quadrupole_coupling_size_MHz": 0.517, "highest_NQR_line_MHz": 0.259}, "Y": {"Vzz_1e21_V_per_m2": 2.27, "asymmetry": 0.0}, "F": {"Vzz_1e21_V_per_m2": 2.45, "asymmetry": 0.8}}}, "structure": {"cell": {"a": 3.789, "c": 5.451}, "sites": [["Na", "1a", 0, 0, 0], ["Y", "1d", 0.5, 0.5, 0.5], ["F", "4i", 0, 0.5, 0.2675]], "relaxed_in": "r²SCAN", "starting_structure": "a calculated one from the Alexandria database"}, "ground_state": {"method": "r²SCAN", "program": "dft", "energy_above_hull_meV_per_atom": 19, "magnetic_order": "none"}, "notes_on_the_results": {"notes": ["Where the asymmetry is near 1, Vzz's sign and axis say little.", "The remaining notes are on the crystal's structure and ground state.", "The crystal lies 19 meV per atom above another structure of this formula, one from the Materials Project in space group P1."]}, "run_times": {"this_property": ["r²SCAN single point with electric field gradients (6 atoms, 490 k-points): 3 s on 4 vCPUs (AMD EPYC)."]}}